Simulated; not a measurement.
{"formula": "La2CuCoO6", "space_group": "R-3", "property": "lattice thermal conductivity", "of": {"temperature_K": 300}, "method": {"name": "harmonic phonons by finite displacements in r²SCAN+U", "program": "Our DFT code for the forces and phonopy 4.13 for the interpolation, with our own scripts for the force constants and sums", "known_error": "In our tests of r²SCAN, 11 of 136 crystals with a measured structure had an imaginary mode, and in 7 crystals whose lowest mode was at 20i to 73i cm⁻¹, VASP's lay within 9 cm⁻¹ of it."}, "notes": ["Wavevectors q are in the reciprocal axes of the conventional cell.", "The remaining notes are on the crystal's structure and ground state.", "r²SCAN binds monovalent Cu in oxides too weakly against divalent Cu and the metal, by about 0.1 eV for each Cu atom in our test against measurement. So it makes Cu₂O unstable against CuO and Cu, though the real one is stable.", "r²SCAN+U can choose the wrong magnetic order, or give one to a crystal that really has none."], "caution": "Some of these results are doubtful; see the notes after them.", "structure": {"cell": {"a": 5.54, "c": 13.146}, "sites": [["La", "6c", 0, 0, 0.2498], ["Cu", "3a", 0, 0, 0], ["Co", "3b", 0, 0, 0.5], ["O", "18f", -0.0001, 0.4405, 0.2491]], "relaxed_in": "r²SCAN+U (U = 2.3 eV on Co)", "starting_structure": "a calculated one from the Alexandria database"}, "values": {"conductivity_W_per_m_K": null}, "ground_state": {"method": "r²SCAN+U", "program": "our DFT code", "energy_above_hull_meV_per_atom": 3, "magnetic_order": "ferrimagnetic"}, "notes_on_the_results": {"notes": ["No conductivity was calculated, since the Boltzmann equation needs every phonon to be real.", "There are imaginary modes at 4 of the 4 wavevectors that were calculated. The lowest calculated mode is 401i cm⁻¹ at q = (0, 0, 3/2). It has 95% of its kinetic energy on O. O moves furthest. So the crystal, as calculated, would distort at 0 K. But the noise in the force constants is put at 0.20 eV/Å², far above the usual. With a Hubbard U that can mean that the slightest shifts rearrange the electrons, so that the forces aren't proportional to them. The size of that frequency then means little.", "With a Hubbard U, so large an imaginary mode, beside unusually noisy force constants, may mean that the electrons' calculated state is itself unstable, or nearly so, to an order of charges or orbitals that its cell or symmetry leaves out. It then doesn't show that the real crystal distorts. So none of its frequencies counts as a value.", "The remaining notes are on the crystal's structure and ground state.", "The crystal has moments on Cu, which has no U, and in our tests on such compounds the gap in r²SCAN+U was typically a third of HSE06's."]}, "run_times": {"this_property": ["Our DFT code, r²SCAN+U single point, 51 runs (spin-polarised): from 14 s (10 atoms, 8×8×8 k-mesh) to 5.1 min (20 atoms, 256 k-points) on 16 vCPUs (AMD EPYC), summing to 2.0 h.", "Our DFT code, PBEsol+U single point, 13 runs (10 atoms, spin-polarised): from 6 s (50 k-points, light settings) to 21 s (400 k-points) on 4 vCPUs (AMD EPYC), summing to 2.8 min.", "Our DFT code, PBEsol+U single point (10 atoms, 9×9×9 k-mesh, spin-polarised): 16 s on 16 vCPUs (AMD EPYC).", "Our DFT code, PBEsol+U search for the lowest filling of the orbitals, 2 runs (10 atoms, 3×3×3 k-mesh, spin-polarised, light settings): 4 to 28 s each on 4 vCPUs (AMD EPYC).", "Our DFT code, PBEsol+U relaxation (10 atoms, 162 k-points, spin-polarised, 6 steps): 15 s on 16 vCPUs (AMD EPYC).", "Our DFT code, PBEsol+U single point with band energies, 7 runs (10 atoms, 9×9×9 k-mesh, spin-polarised): from 10 s (bands at 15 k-points) to 23 s (bands at 586 k-points) on 16 vCPUs (AMD EPYC), summing to 1.8 min.", "phonopy, phonon spectrum and thermal properties from given force constants (10 atoms): 1 s on 4 vCPUs (AMD EPYC).", "phonopy, phonon density of states from given force constants (10 atoms): 1 s on 4 vCPUs (AMD EPYC).", "Together these used 33 vCPU-hours."]}}